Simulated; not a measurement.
{"formula": "BaCo2Sn2O7", "space_group": "C2/m", "property": "refractive index and optical absorption", "method": {"name": "r²SCAN+U by independent particles, moved to HSE06's gap, without excitons, local fields, phonons or spin–orbit coupling", "program": "dft", "known_error": "We have no test on magnets, and in our tests on 54 other crystals with direct gaps over 1.2 eV, it missed the refractive index measured below the gap by 3% on average."}, "notes": ["In a magnet one shift for all transitions is crude, and those within an ion's own shell, which colour many such crystals, are missing.", "The onsets share the error of HSE06's gap. In our tests on 44 magnetic insulators of 3d metals, HSE06 missed the measured gap, mostly an edge of absorption, by 0.7 eV on average, and was usually too wide.", "The remaining notes are on the crystal's structure and ground state.", "In our tests on oxides, the gap in r²SCAN with a U missed measured ones by 0.5 eV on average, and was about as often too wide as too narrow.", "r²SCAN+U can choose the wrong magnetic order, or give one to a crystal that really has none.", "With a U, an order of the d orbitals can distort a crystal far more than it really does."], "structure": {"cell": {"a": 5.888, "b": 5.899, "c": 9.079, "beta": 108.89}, "sites": [["Ba", "2a", 0, 0, 0], ["Co", "4h", 0, 0.2476, 0.5], ["Sn", "4i", 0.3827, 0, 0.7651], ["O", "2b", 0, 0.5, 0], ["O", "4i", 0.2668, 0, 0.5269], ["O", "8j", 0.1266, 0.2485, 0.7565]], "relaxed_in": "r²SCAN+U (U = 2.3 eV on Co)", "starting_structure": "a calculated one from the Alexandria database"}, "values": {"refractive_index_at_long_wavelengths": 2.03, "electronic_permittivity": 4.13, "refractive_index_at_589_nm": 2.09, "refractive_index_at_589_nm_by_polarisation": {"nearly perpendicular to the ab plane": 2.08, "at 5° from a": 2.09, "along b": 2.1}, "birefringence_at_long_wavelengths": 0.013, "birefringence_at_589_nm": 0.02, "abbe_number": null, "onset_of_direct_absorption_at_1_per_μm_eV": 3.2, "onset_above_band_gap_eV": 0.99, "onset_of_direct_absorption_at_10_per_μm_eV": 4.31, "direct_absorption_at_589_nm_per_μm": 0, "efficiency_of_an_ideal_solar_cell_0.5_μm_thick_by_direct_absorption_percent": 3.1}, "ground_state": {"method": "r²SCAN+U", "program": "dft", "energy_above_hull_meV_per_atom": 49, "magnetic_order": "antiferromagnetic"}, "notes_on_the_results": {"notes": ["Every transition is moved up by 0.73 eV, which makes the least direct gap 2.23 eV, as in HSE06. That is also its band gap, to within 0.02 eV.", "The transition across r²SCAN+U's least direct gap is forbidden or nearly so: its Kane energy 2|p|²/m is under 0.01 eV. The first transition at that point whose mean Kane energy is 1 eV or more lies 1.24 eV higher.", "Direct absorption that is under 1 per μm, but can still matter in a thick piece, begins at the least direct gap of 2.23 eV.", "Some polarisation reaches 1 per μm at 3.09 eV, and at 3.38 eV all of them do, a spread of 0.28 eV. The first polarisation lies at 46° from c and the last at 25° from c, 71° apart.", "Up to 9 eV, the mean ε₂, smoothed by 0.1 eV, has a peak of 3.8 at 7.2 eV.", "The mean index rises by 0.0497 from 656 to 486 nm, for an Abbe number of 21.9, which doesn't count, since the crystal absorbs at or near those wavelengths.", "Sunlight (AM1.5G) offers 10.4 mA/cm² above the band gap of 2.21 eV, of which a film 500 nm thick on a mirror, with no reflection at its front, absorbs 1.8. With only the radiative loss of a perfect absorber with that gap, a film's efficiency would be 3.1%.", "The remaining notes are on the crystal's structure and ground state.", "The crystal's structure is within 0.1 Å of space group I4/mmm.", "The crystal's relaxation began in space group I4/mmm with 12 atoms in the primitive cell, and didn't keep that symmetry."]}, "run_times": {"this_property": ["HSE06 single point with band energies (24 atoms, 24 k-points, bands at 5 k-points, spin-polarised): 81 s on 16 vCPUs (AMD EPYC).", "r²SCAN+U single point with independent-particle optics (24 atoms, 144 k-points, 211 bands, k·p interpolation between the k-points, spin-polarised): 2.5 min on 16 vCPUs (AMD EPYC).", "r²SCAN+U single point with independent-particle optics (24 atoms, 144 k-points, 1 k-point for the optics, 64 empty bands, spin-polarised): 87 s on 16 vCPUs (AMD EPYC).", "Together these used 85 vCPU-minutes."]}}